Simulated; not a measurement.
{"material": "amorphous Ga₁₂Ge₇Te₈₁", "family": "chalcogenide glasses", "design": {"Ge": 7, "As": 0, "Sb": 0, "Si": 0, "Ga": 12, "chalcogens": {"Te": 100}}, "nominal_atomic_percent": {"Ga": 12, "Ge": 7, "Te": 81.0}, "method": "A learned potential (a NEP fitted to r²SCAN-D3) cooled 16 melts of about 400 atoms from 1400 K at 0.5 K/ps in LAMMPS. The melts were cooled under 0.1 GPa, which was then released. The densities and neighbours are the potential's, at 300 K, over the 16 that stayed amorphous. The mean coordination counts an atom's neighbours, which lie within 1.18 times the sum of the covalent radii. The neighbours are counted in the same way. The rest are means over small cells, which the potential quenched faster. r²SCAN-D3 in the DFT code relaxed the atoms without spin, in a cell whose volume the potential had set, and HSE06 was run on the result. A gap lies between a cell's highest filled and lowest empty levels at Γ. The gap without tail states leaves about four orbitals per hundred atoms out of each band. The formation energy is from the elements' crystals, with no correction. The quench is many orders of magnitude faster than any real melt's, and the glass has no hydrogen or pores, so a deposited film may be denser or lighter. This composition may crystallise or unmix when it is really melted. In tests r²SCAN-D3 lowered the potential's resting cells by 20 to 75 meV/atom, so the potential's structures are approximate.", "check_against_measurements": {"summary": "This method's density was compared with 44 bulk chalcogenide glasses. It was 5% low on average and 12% low at worst, and a change between any two was off by 4.4% (root mean square). Between like glasses of one series it did no better than keeping the volume of an atom constant. The error follows the composition, for a reason that is unchecked. Ge–As–Se glasses with at most 25% Ge and at least 60% Se were 6 to 10% too light and GeS₂ 12%, while selenides with 33 to 40% Ge were within 2%, glasses with Ga within about 3%, and tellurides 0 to 5% too light. The number density is the same quantity over the known mean mass, so it has the same errors. No deposited film was compared, and nor was any gap, formation energy or coordination number.", "properties": {"density": {"bar": "met", "least_change_taken_as_resolved": "13%"}, "number density": {"bar": "met", "least_change_taken_as_resolved": "13%"}}}, "density_g_per_cm3": {"mean": 5.47, "standard_error": 0.006}, "atoms_per_nm3": {"mean": 28.201, "standard_error": 0.033}, "mean_coordination": {"mean": 2.623, "standard_error": 0.007}, "formation_energy_ev_per_atom": {"mean": -0.023, "standard_error": 0.004}, "r2scan_gap_ev": {"mean": 0.275, "standard_error": 0.054}, "r2scan_gap_without_tail_states_ev": {"mean": 0.864, "standard_error": 0.05}, "hse06_gap_ev": {"mean": 0.428, "standard_error": 0.085}, "hse06_gap_without_tail_states_ev": {"mean": 1.168, "standard_error": 0.071}, "each_glass_density_g_per_cm3": [5.43, 5.44, 5.476, 5.467, 5.443, 5.496, 5.471, 5.488, 5.48, 5.459, 5.45, 5.473, 5.523, 5.467, 5.446, 5.507], "neighbours": {"Ga": {"Ge": {"number": 0.008, "distance_angstrom": 2.524}, "Te": {"number": 3.992, "distance_angstrom": 2.647}}, "Ge": {"Ga": {"number": 0.013, "distance_angstrom": 2.524}, "Ge": {"number": 0.076, "distance_angstrom": 2.537}, "Te": {"number": 3.848, "distance_angstrom": 2.653}}, "Te": {"Ga": {"number": 0.591, "distance_angstrom": 2.647}, "Ge": {"number": 0.333, "distance_angstrom": 2.653}, "Te": {"number": 1.381, "distance_angstrom": 2.89}}}, "small_cells": {"asked": 6, "relaxed": 6, "with_hse06": 6, "whose_relaxation_ended_early": 0, "with_crystalline_order": 0}, "run_times": ["a learned potential's quench at 0.5 K/ps in LAMMPS, 4 melts to a run, 4 runs (400 atoms): 5,842 to 6,575 s each on 4 vCPUs (AMD EPYC).", "a learned potential's quench of 6 small cells in LAMMPS (82 atoms): 276 s on 4 vCPUs (AMD EPYC).", "r²SCAN-D3 relaxation, 6 runs (80 to 83 atoms): 205 to 548 s each on 16 vCPUs (AMD EPYC, Intel Xeon).", "r²SCAN-D3 single point, 6 runs (80 to 83 atoms): 10 to 19 s each on 16 vCPUs (AMD EPYC, Intel Xeon).", "HSE06 single point, 6 runs (80 to 83 atoms): 30 to 163 s each on 16 vCPUs (AMD EPYC, Intel Xeon)."]}